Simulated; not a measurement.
{"formula": "AuCl5", "space_group": "Cmcm", "property": "electric field gradients and quadrupole couplings", "method": {"name": "r²SCAN+rVV10", "program": "dft", "known_error": "These runs use's own PAW data, which differ from the ground state's."}, "notes": ["The gradients are for atoms at rest. Vzz is the tensor's principal value of largest size. A coupling is the size of eQVzz/h, for the isotope's tabulated quadrupole moment Q (Stone, IAEA, INDC(NDS)-0833, 2021). A site's number counts its element's sites in the structure's order.", "Spin–orbit coupling is left out, which can move the gradients at and beside Au. In our tests it moved some heavy elements' by next to nothing, and Bi's in Bi₂Se₃ by over half.", "The remaining notes are on the crystal's structure and ground state.", "DFT overbinds the Cl₃⁻ ion. In our test of the free ion, Cl⁻ and Cl₂ bind by 1.07 eV in CCSD(T), but by 1.50 in r²SCAN and 1.29 in HSE06. So a crystal that holds it can seem more stable than it is, by about that difference for each ion. In our tests on three salts of Br₃⁻ and I₃⁻, which are measured from the solid halogens, r²SCAN and HSE06 differed by under 0.1 eV, against 0.6 to 0.7 for those of F₃⁻."], "caution": "The crystal's structure or ground state is in some doubt; see the notes after the results.", "structure": {"cell": {"a": 7.637, "b": 7.601, "c": 11.152}, "sites": [["Au", "4c", 0, 0.2822, 0.25], ["Cl", "4a", 0, 0, 0], ["Cl", "8f", 0, 0.2918, 0.0435], ["Cl", "8g", 0.2, 0.7725, 0.25]], "relaxed_in": "r²SCAN+rVV10", "starting_structure": "a calculated one from the Open Quantum Materials Database"}, "values": {"sites": {"Au": {"Vzz_1e21_V_per_m2": -17.2, "asymmetry": 0.14, "Vzz_axis": "along a (towards a neighbouring Cl)", "isotope": "197Au", "quadrupole_coupling_size_MHz": 227, "highest_NQR_line_MHz": 114}, "Cl1": {"Vzz_1e21_V_per_m2": 63.1, "asymmetry": 0.05, "isotope": "35Cl", "quadrupole_coupling_size_MHz": 125, "highest_NQR_line_MHz": 62.4}, "Cl2": {"Vzz_1e21_V_per_m2": -30.1, "asymmetry": 0.36, "isotope": "35Cl", "quadrupole_coupling_size_MHz": 59.5, "highest_NQR_line_MHz": 30.4}, "Cl3": {"Vzz_1e21_V_per_m2": 31.5, "asymmetry": 0.09, "isotope": "35Cl", "quadrupole_coupling_size_MHz": 62.3, "highest_NQR_line_MHz": 31.2}}}, "ground_state": {"method": "r²SCAN+rVV10", "program": "dft", "energy_above_hull_meV_per_atom": 65, "magnetic_order": "none"}, "notes_on_the_results": {"notes": ["By Löwdin's projections in the DFT code, Au's d orbitals hold 9.23 electrons, and dxy + dx²−y² − (dxz + dyz)/2 − dz² is +0.29, with z along the axis of Vzz. These counts move charge from anions to cations, so they compare only between sites with like neighbours, and to about 0.03 electron. A positive imbalance makes Vzz more positive, but uneven p orbitals, which aren't counted, often outweigh it.", "The gradient at Au is less sure than the known error says. Those of linear gold(I) were 11 to 38% too small, and those of square-planar gold(III) up to 1.9 mm/s off, most of all where the measured one is near zero.", "The remaining notes are on the crystal's structure and ground state.", "The crystal's relaxation began in space group Cmc2_1 with 12 atoms in the primitive cell, and ended within 0.03 Å of the higher symmetry of space group Cmcm.", "In our tests on compounds of Rh, Ir, Pd, Pt or Au with oxygen or a halogen, so narrow a gap in r²SCAN+rVV10 was typically 45 to 65% narrower than HSE06's, which may itself be too wide."]}, "run_times": {"this_property": ["r²SCAN+rVV10 single point with electric field gradients (12 atoms, 144 k-points): 29 s on 4 vCPUs (Intel Xeon).", "r²SCAN+rVV10 single point (12 atoms, 144 k-points): 50 s on 4 vCPUs (Intel Xeon).", "Together these used 5.3 vCPU-minutes."]}}